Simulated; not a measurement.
{"formula": "Th2N2Te", "space_group": "I4/mmm", "property": "effective masses", "method": {"name": "r²SCAN without spin–orbit coupling or phonons, as the bare bands' conductivity masses, averaged over each edge's carriers at 300 K", "program": "The DFT code and BoltzTraP2 26.3.1", "known_error": "We have no test on the bands of thorium, whose masses depend strongly on the functional."}, "notes": ["A carrier's mass is the harmonic mean over directions.", "The distance to the next band is the least at one k-point, among the states within 0.1 eV of the edge.", "Spin–orbit coupling splits a degenerate valence top, and can make the holes' density-of-states mass lighter.", "In reality an actinide's 5f bands are much changed by spin–orbit coupling and by correlation, which are left out, so the figures for any edge that is made of them are only a rough guide.", "Coordinates of k are in the reciprocal axes of the conventional cell.", "The remaining notes are on the crystal's structure and ground state.", "The gap in r²SCAN is typically 20 to 30% too narrow, by our tests.", "With spin–orbit coupling a gap in r²SCAN is usually too narrow, so it needn't be nearer the real one than the gap without."], "caution": "Some of these results are doubtful; see the notes after them.", "structure": {"cell": {"a": 4.103, "c": 13.177}, "sites": [["Th", "4e", 0, 0, 0.3364], ["N", "4d", 0, 0.5, 0.25], ["Te", "2a", 0, 0, 0]], "relaxed_in": "r²SCAN", "starting_structure": "a measured one from the Crystallography Open Database"}, "values": {"electron_mass_mₑ": 0.8, "electron_masses_by_direction_mₑ": {"in the ab plane": 0.71, "along c": 1.1}, "electron_density_of_states_mass_mₑ": 0.81, "effective_density_of_conduction_states_at_300_K_per_cm3": 1.8e+19, "conduction_bottom_at": "Γ", "distance_to_the_next_conduction_band_eV": 0.46, "hole_mass_mₑ": 0.51, "hole_masses_by_direction_mₑ": {"in the ab plane": 0.41, "along c": 1.0}, "hole_density_of_states_mass_mₑ": 1.6, "effective_density_of_valence_states_at_300_K_per_cm3": 5.1e+19, "valence_top_at": "Γ", "distance_to_the_next_valence_band_eV": 0.0}, "ground_state": {"method": "r²SCAN", "program": "dft", "energy_above_hull_meV_per_atom": 0, "magnetic_order": "none"}, "notes_on_the_results": {"notes": ["Two bands meet at the valence top.", "HSE06 puts the conduction bottom near k = (0.38, 0.38, 1), so the electrons' masses may differ from these."]}, "run_times": {"this_property": ["r²SCAN single point with band energies, 7 runs (5 atoms, 100 k-points): from 3 s (bands at 1 k-point) to 12 s (bands at 248 k-points) on 4 vCPUs, summing to 58 s.", "BoltzTraP2, band interpolation and Boltzmann transport (5 atoms, 4 bands, 780 irreducible k-points): 29 s on 4 vCPUs (AMD EPYC).", "Together these used 5.8 vCPU-minutes."]}}